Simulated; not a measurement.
{"formula": "RbLaMnWO6", "space_group": "P2_1", "property": "refractive index and optical absorption", "method": {"name": "r²SCAN+U by independent particles, moved to HSE06's gap, without excitons, local fields, phonons or spin–orbit coupling", "program": "dft", "known_error": "We have no test on magnets, and in our tests on 54 other crystals with direct gaps over 1.2 eV, it missed the refractive index measured below the gap by 3% on average."}, "notes": ["In a magnet one shift for all transitions is crude, and those within an ion's own shell, which colour many such crystals, are missing. If p, d or f levels of W form a band edge, spin–orbit coupling mixes them, which can brighten a weak or forbidden transition, though not one that parity forbids, and can shrink the spread between polarisations. r²SCAN+U misplaces the f levels of La, so the transitions from or to them are unreliable.", "The onsets share the error of HSE06's gap. In our tests on 44 magnetic insulators of 3d metals, HSE06 missed the measured gap, mostly an edge of absorption, by 0.7 eV on average, and was usually too wide.", "The remaining notes are on the crystal's structure and ground state.", "In our tests on oxides of divalent Mn or Ni, the gap in r²SCAN with a U was mostly too narrow, by up to 1.8 eV.", "r²SCAN+U can choose the wrong magnetic order, or give one to a crystal that really has none."], "caution": "The crystal's structure or ground state is in some doubt; see the notes after the results.", "structure": {"cell": {"a": 5.712, "b": 5.689, "c": 8.211, "beta": 90.41}, "sites": [["Rb", "2a", 0.2427, 0, -0.0004], ["La", "2a", 0.2416, 0.0173, 0.4988], ["Mn", "2a", 0.2564, 0.5055, 0.7546], ["W", "2a", 0.2445, 0.5031, 0.2526], ["O", "2a", -0.0054, 0.2308, 0.7428], ["O", "2a", 0.0268, 0.2515, 0.2555], ["O", "2a", 0.1869, 0.4928, 0.497], ["O", "2a", 0.2784, 0.5024, 0.03], ["O", "2a", 0.4762, 0.7448, 0.3039], ["O", "2a", 0.5064, 0.7761, 0.6959]], "relaxed_in": "r²SCAN+U (U = 1.7 eV on Mn and 3 eV on W)", "starting_structure": "a calculated one from the Materials Project"}, "values": {"refractive_index_at_long_wavelengths": 2.14, "electronic_permittivity": 4.57, "refractive_index_at_589_nm": 2.21, "refractive_index_at_589_nm_by_polarisation": {"along c": 2.17, "along b": 2.23, "along a": 2.24}, "birefringence_at_long_wavelengths": 0.051, "birefringence_at_589_nm": 0.068, "abbe_number": 20, "onset_of_direct_absorption_at_1_per_μm_eV": 3.44, "onset_above_band_gap_eV": 0.24, "onset_of_direct_absorption_at_10_per_μm_eV": 3.66, "direct_absorption_at_589_nm_per_μm": 0, "efficiency_of_an_ideal_solar_cell_0.5_μm_thick_by_direct_absorption_percent": 1.5}, "ground_state": {"method": "r²SCAN+U", "program": "dft", "energy_above_hull_meV_per_atom": 0, "magnetic_order": "antiferromagnetic"}, "notes_on_the_results": {"notes": ["Every transition is moved up by 0.81 eV, which makes the least direct gap 3.27 eV, as in HSE06. The band gap in HSE06 is 3.21 eV, and without phonons nothing is absorbed between the two.", "The transition across r²SCAN+U's least direct gap is forbidden or nearly so: its Kane energy 2|p|²/m is under 0.01 eV. The first transition at that point whose mean Kane energy is 1 eV or more lies 2.18 eV higher.", "Some polarisation reaches 1 per μm at 3.40 eV, and at 3.61 eV all of them do, a spread of 0.20 eV. The first polarisation lies along b and the last at 6° from c, 90° apart.", "Up to 10 eV, the mean ε₂, smoothed by 0.1 eV, has peaks of 1.9 at 3.8 eV, 7.4 at 6.1 eV and 4.7 at 9.2 eV.", "The remaining notes are on the crystal's structure and ground state.", "In rougher runs, whose k-points may differ, another magnetic order lies only 1.5 meV per Mn above the one that is given, and has a gap in r²SCAN+U that is about 0.3 eV narrower."]}, "run_times": {"this_property": ["HSE06 single point with band energies (40 atoms, 18 k-points, bands at 9 k-points, spin-polarised): 2.6 min on 32 vCPUs (AMD EPYC).", "r²SCAN+U single point with independent-particle optics (40 atoms, 80 k-points, 374 bands, k·p interpolation between the k-points, spin-polarised): 8.8 min on 16 vCPUs (Intel Xeon).", "r²SCAN+U single point with independent-particle optics (40 atoms, 80 k-points, 1 k-point for the optics, 144 empty bands, spin-polarised): 10 min on 16 vCPUs (Intel Xeon).", "Together these used 6.4 vCPU-hours."]}}